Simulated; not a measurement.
{"formula": "CaAgSb", "space_group": "Pnma", "property": "Mössbauer parameters", "of": {"nucleus": "121Sb"}, "method": {"name": "r²SCAN", "program": "dft", "known_error": "In our tests its isomer shifts missed 16 measured ones by 0.5 mm/s on average, and its quadrupole couplings missed 83 measured ones of various elements, three of them Sb's, by 10% in the median."}, "notes": ["The parameters are for atoms at rest. The coupling is eQVzz, for a tabulated quadrupole moment Q of −543 mb (Stone, IAEA, INDC(NDS)-0833, 2021).", "The isomer shift is against InSb, from the density at the nucleus by a straight line that is fitted to measured shifts. In our tests that line put InSb itself at +0.47 mm/s, and not at zero. How well it ranks similar crystals hasn't been tested.", "Spin–orbit coupling is left out, which can move the gradients at and beside Sb. In our tests it moved some heavy elements' by next to nothing, and Bi's in Bi₂Se₃ by over half.", "The remaining notes are on the crystal's structure and ground state.", "A real form can lie above another if it is made at high pressure or temperature. DFT can also misrank two forms, as r²SCAN puts rutile above anatase, and hcp Co above bcc."], "caution": "The crystal's structure or ground state is in some doubt; see the notes after the results.", "values": {"sites": {"Sb": {"isomer_shift_mm_per_s": 1.5, "quadrupole_coupling_mm_per_s": -6.9, "Vzz_1e21_V_per_m2": 15.7, "asymmetry": 0.62, "Vzz_axis": "at 54° to its shortest bond (to Ag)"}}}, "structure": {"cell": {"a": 7.713, "b": 4.586, "c": 8.47}, "sites": [["Ca", "4c", 0.0222, 0.25, 0.1932], ["Ag", "4c", 0.1381, 0.25, 0.5634], ["Sb", "4c", 0.2566, 0.25, 0.8847]], "relaxed_in": "r²SCAN", "starting_structure": "a measured one from the Crystallography Open Database"}, "ground_state": {"method": "r²SCAN", "program": "dft", "energy_above_hull_meV_per_atom": 7, "magnetic_order": "none"}, "notes_on_the_results": {"notes": ["By Löwdin's projections, Sb's valence shell holds 1.61 s and 4.26 p electrons, of which the p orbital along the axis of Vzz holds 1.35 electrons, and the two across it 1.46 each on average. These counts move charge from anions to cations, so they compare only between sites with like neighbours, and to about 0.03 electron. So small an imbalance says little about the gradient. In a few test crystals an s electron was worth about −19 mm/s of shift, and a p electron +1.", "The remaining notes are on the crystal's structure and ground state.", "The crystal lies 7 meV per atom above another structure of this formula, one built by analogy with a form of CaAgAs, in space group P-62m.", "In r²SCAN, a gap as narrow as this crystal's is often half the real one, or less."]}, "run_times": {"this_property": ["r²SCAN single point with electric field gradients (12 atoms, 144 k-points): 29 s on 4 vCPUs (AMD EPYC).", "r²SCAN single point (12 atoms, 144 k-points): 16 s on 4 vCPUs (AMD EPYC).", "Together these used 3.0 vCPU-minutes."]}}